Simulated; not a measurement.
{"series": "Ions by the loss of I from SiClBrₙI, in the gas", "what_changes": "the number of Br ligands, n", "about": "These values are gathered from the members' own records, and the series may have further members that aren't given here. A pair of members is compared in the methods that have both. The methods disagree on it if two put it in opposite orders, each by more than any stated margin, and it's otherwise too close to tell if one is within that margin. Signs are counted likewise. A percentage is null where the mean size is within the margin. Agreement between methods doesn't show that they're right.", "quantities": [{"quantity": "the threshold at 0 K of dissociative attachment, with the electron on what is lost, in eV", "methods_and_checks": ["A threshold is the least energy that an electron has to bring for the parts at rest, with no barrier or resonance calculated, and a negative one means that the step gives out energy. Single points in PySCF, in a triple-zeta basis with diffuse functions (quadruple zeta for CCSD(T)), on ωB97X-D3(BJ) structures, with a shared spin–orbit shift and, unless the value is vertical, zero-point energy. A member may never have been made. Each ion has the lowest form that any start reached. Other isomers weren't searched for, and may lie lower. Thresholds of attachment aren't checked against measurements."], "members": [{"member": "e⁻ + SiClI → SiCl + I⁻", "ωB97M-V": -0.01, "PBE0-D3(BJ)": 0.01, "r²SCAN-D4": -0.04, "B2GP-PLYP-D3(BJ)": 0.01, "CCSD(T)": -0.08}, {"member": "e⁻ + SiClBrI → SiClBr + I⁻", "ωB97M-V": -1.71, "PBE0-D3(BJ)": -1.33, "r²SCAN-D4": -1.29, "B2GP-PLYP-D3(BJ)": -1.43, "CCSD(T)": -1.61}, {"member": "e⁻ + SiClBr2I → SiClBr2 + I⁻", "ωB97M-V": 0.06, "PBE0-D3(BJ)": 0.0, "r²SCAN-D4": -0.14, "B2GP-PLYP-D3(BJ)": 0.07, "CCSD(T)": 0.03}], "agreement": {"margin": 0.05, "all methods": {"on_each_member's_sign": {"agree": 1, "disagree": 1, "too_close_to_tell": 1}, "on_each_pair's_order": {"agree": 2, "disagree": 1}}, "PBE0-D3(BJ) against ωB97M-V": {"on_each_member's_sign": {"agree": 1, "disagree": 0, "too_close_to_tell": 2}, "on_each_pair's_order": {"agree": 2, "disagree": 0, "too_close_to_tell": 1}, "mean_difference": 0.113, "mean_absolute_difference_as_percent_of_the_mean_size": 25.8, "mean_absolute_difference_in_changes_between_members_as_percent_of_their_mean_size": 24.9}, "r²SCAN-D4 against ωB97M-V": {"on_each_member's_sign": {"agree": 1, "disagree": 1, "too_close_to_tell": 1}, "on_each_pair's_order": {"agree": 2, "disagree": 1}, "mean_difference": 0.0633, "mean_absolute_difference_as_percent_of_the_mean_size": 36.5, "mean_absolute_difference_in_changes_between_members_as_percent_of_their_mean_size": 35.0}, "B2GP-PLYP-D3(BJ) against ωB97M-V": {"on_each_member's_sign": {"agree": 2, "disagree": 0, "too_close_to_tell": 1}, "on_each_pair's_order": {"agree": 3, "disagree": 0}, "mean_difference": 0.103, "mean_absolute_difference_as_percent_of_the_mean_size": 17.4, "mean_absolute_difference_in_changes_between_members_as_percent_of_their_mean_size": 15.3}, "CCSD(T) against ωB97M-V": {"on_each_member's_sign": {"agree": 1, "disagree": 0, "too_close_to_tell": 2}, "on_each_pair's_order": {"agree": 3, "disagree": 0}, "mean_difference": 0.0, "mean_absolute_difference_as_percent_of_the_mean_size": 11.2, "mean_absolute_difference_in_changes_between_members_as_percent_of_their_mean_size": 9.6}}}, {"quantity": "the threshold at 0 K of dissociative ionisation, in eV", "methods_and_checks": ["A threshold is the least energy that an electron has to bring for the parts at rest, with no barrier or resonance calculated, and a negative one means that the step gives out energy. Single points in PySCF, in a triple-zeta basis with diffuse functions (quadruple zeta for CCSD(T)), on ωB97X-D3(BJ) structures, with a shared spin–orbit shift and, unless the value is vertical, zero-point energy. A member may never have been made. Each ion has the lowest form that any start reached. Other isomers weren't searched for, and may lie lower. The check that follows covers only the members that are marked as within it. On 16 measured thresholds of dissociative ionisation (of halomethanes, three hydrides and three carbonyls), ωB97M-V is off by a mean of 0.25 eV (2.1%), which passes the limit of 3% that was set beforehand, as do its trends."], "members": [{"member": "e⁻ + SiClI → SiCl⁺ + I + 2 e⁻", "ωB97M-V": 10.04, "PBE0-D3(BJ)": 10.42, "r²SCAN-D4": 10.44, "B2GP-PLYP-D3(BJ)": 10.2, "CCSD(T)": 10.16}, {"member": "e⁻ + SiClBrI → SiClBr⁺ + I + 2 e⁻", "ωB97M-V": 10.65, "PBE0-D3(BJ)": 10.92, "r²SCAN-D4": 10.87, "B2GP-PLYP-D3(BJ)": 10.79, "CCSD(T)": 10.76}, {"member": "e⁻ + SiClBr2I → SiClBr2⁺ + I + 2 e⁻", "ωB97M-V": 10.58, "PBE0-D3(BJ)": 10.73, "r²SCAN-D4": 10.66, "B2GP-PLYP-D3(BJ)": 10.64, "CCSD(T)": 10.62}], "agreement": {"margin": 0.05, "all methods": {"on_each_member's_sign": {"agree": 3, "disagree": 0}, "on_each_pair's_order": {"agree": 3, "disagree": 0}}, "PBE0-D3(BJ) against ωB97M-V": {"on_each_member's_sign": {"agree": 3, "disagree": 0}, "on_each_pair's_order": {"agree": 3, "disagree": 0}, "mean_difference": 0.267, "mean_absolute_difference_as_percent_of_the_mean_size": 2.6, "mean_absolute_difference_in_changes_between_members_as_percent_of_their_mean_size": 37.7}, "r²SCAN-D4 against ωB97M-V": {"on_each_member's_sign": {"agree": 3, "disagree": 0}, "on_each_pair's_order": {"agree": 3, "disagree": 0}, "mean_difference": 0.233, "mean_absolute_difference_as_percent_of_the_mean_size": 2.2, "mean_absolute_difference_in_changes_between_members_as_percent_of_their_mean_size": 52.5}, "B2GP-PLYP-D3(BJ) against ωB97M-V": {"on_each_member's_sign": {"agree": 3, "disagree": 0}, "on_each_pair's_order": {"agree": 3, "disagree": 0}, "mean_difference": 0.12, "mean_absolute_difference_as_percent_of_the_mean_size": 1.2, "mean_absolute_difference_in_changes_between_members_as_percent_of_their_mean_size": 16.4}, "CCSD(T) against ωB97M-V": {"on_each_member's_sign": {"agree": 3, "disagree": 0}, "on_each_pair's_order": {"agree": 3, "disagree": 0}, "mean_difference": 0.09, "mean_absolute_difference_as_percent_of_the_mean_size": 0.9, "mean_absolute_difference_in_changes_between_members_as_percent_of_their_mean_size": 13.1}}}, {"quantity": "the threshold at 0 K of dissociative attachment, with the electron on what remains, in eV", "methods_and_checks": ["A threshold is the least energy that an electron has to bring for the parts at rest, with no barrier or resonance calculated, and a negative one means that the step gives out energy. Single points in PySCF, in a triple-zeta basis with diffuse functions (quadruple zeta for CCSD(T)), on ωB97X-D3(BJ) structures, with a shared spin–orbit shift and, unless the value is vertical, zero-point energy. A member may never have been made. Each ion has the lowest form that any start reached. Other isomers weren't searched for, and may lie lower. Thresholds of attachment aren't checked against measurements."], "members": [{"member": "e⁻ + SiClI → SiCl⁻ + I", "ωB97M-V": 1.81, "PBE0-D3(BJ)": 1.67, "r²SCAN-D4": 1.6, "B2GP-PLYP-D3(BJ)": 1.76, "CCSD(T)": 1.64}, {"member": "e⁻ + SiClBrI → SiClBr⁻ + I", "ωB97M-V": -0.01, "PBE0-D3(BJ)": 0.21, "r²SCAN-D4": 0.24, "B2GP-PLYP-D3(BJ)": 0.17, "CCSD(T)": 0.01}, {"member": "e⁻ + SiClBr2I → SiClBr2⁻ + I", "ωB97M-V": -0.17, "PBE0-D3(BJ)": 0.03, "r²SCAN-D4": 0.03, "B2GP-PLYP-D3(BJ)": 0.0, "CCSD(T)": -0.1}], "agreement": {"margin": 0.05, "all methods": {"on_each_member's_sign": {"agree": 1, "disagree": 0, "too_close_to_tell": 2}, "on_each_pair's_order": {"agree": 3, "disagree": 0}}, "PBE0-D3(BJ) against ωB97M-V": {"on_each_member's_sign": {"agree": 1, "disagree": 0, "too_close_to_tell": 2}, "on_each_pair's_order": {"agree": 3, "disagree": 0}, "mean_difference": 0.0933, "mean_absolute_difference_as_percent_of_the_mean_size": 28.1, "mean_absolute_difference_in_changes_between_members_as_percent_of_their_mean_size": 18.2}, "r²SCAN-D4 against ωB97M-V": {"on_each_member's_sign": {"agree": 1, "disagree": 0, "too_close_to_tell": 2}, "on_each_pair's_order": {"agree": 3, "disagree": 0}, "mean_difference": 0.08, "mean_absolute_difference_as_percent_of_the_mean_size": 33.2, "mean_absolute_difference_in_changes_between_members_as_percent_of_their_mean_size": 23.2}, "B2GP-PLYP-D3(BJ) against ωB97M-V": {"on_each_member's_sign": {"agree": 1, "disagree": 0, "too_close_to_tell": 2}, "on_each_pair's_order": {"agree": 3, "disagree": 0}, "mean_difference": 0.1, "mean_absolute_difference_as_percent_of_the_mean_size": 20.1, "mean_absolute_difference_in_changes_between_members_as_percent_of_their_mean_size": 11.6}, "CCSD(T) against ωB97M-V": {"on_each_member's_sign": {"agree": 2, "disagree": 0, "too_close_to_tell": 1}, "on_each_pair's_order": {"agree": 3, "disagree": 0}, "mean_difference": -0.0267, "mean_absolute_difference_as_percent_of_the_mean_size": 13.1, "mean_absolute_difference_in_changes_between_members_as_percent_of_their_mean_size": 12.1}}}]}